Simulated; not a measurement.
{"formula": "MnF3", "space_group": "Pm-3m", "property": "magnetic ground state among collinear orders", "method": {"name": "r²SCAN+U (U = 1.7 eV on Mn)", "program": "dft", "known_error": "On oxides and halides with a U in our tests, it told rightly whether a magnet has a net moment or is an antiferromagnet in 158 of 184, missed measured ordered moments by 0.3 μB on average, and gave an order to 10 of 11 that really have none. Its competing phases and elements may have used any of our builds. Put on one zero, their energies agreed within 0.13 meV per atom in nine of ten, but about one magnetic run in fifty ended in another state."}, "notes": ["The moments are spins alone, and a site's is that within a sphere whose radius is about 0.4 of its atom's shortest bond.", "The polarisation is averaged over about 0.1 eV."], "caution": "Some of these results are doubtful; see the notes after them.", "values": {"magnetic_order": "ferromagnetic", "kind_of_order_is_decided_in_this_method": false, "net_moment_μB_per_formula_unit": 4.0, "magnetisation_T": 0.83, "site_moments_μB": {"Mn": 3.47}, "spin_polarisation_at_fermi_level_percent": 100, "whole_band_gap_of_the_insulating_spin_eV": 5.83, "list_of_orders": [{"order": "parallel spins", "energy_meV_per_magnetic_atom": 0}, {"order": "spins opposed in 1/6 of the Mn–Mn pairs at 3.84 Å and 1/3 at 5.43 Å", "energy_meV_per_magnetic_atom": 51}, {"order": "spins opposed in 1/3 of the Mn–Mn pairs at 3.84 Å and 2/3 at 5.43 Å", "energy_meV_per_magnetic_atom": 131}, {"order": "spins opposed in 1/3 of the Mn–Mn pairs at 3.84 Å and 1/3 at 5.43 Å", "energy_meV_per_magnetic_atom": 151}, {"order": "spins opposed in all of the Mn–Mn pairs at 3.84 Å and none at 5.43 Å", "energy_meV_per_magnetic_atom": 571}]}, "measured": ["Measured on MnF3 (monoclinic, C2/c): ordered moment 4 μB (for Mn, 4.2 K)."], "structure": {"cell": {"a": 3.837}, "sites": [["Mn", "1a", 0, 0, 0], ["F", "3d", 0.5, 0, 0]], "relaxed_in": "r²SCAN+U (U = 1.7 eV on Mn)", "starting_structure": "a calculated one from the Open Quantum Materials Database"}, "ground_state": {"method": "r²SCAN+U", "program": "dft", "energy_above_hull_meV_per_atom": 23}, "notes_on_the_results": {"notes": ["By their coarse meshes of k-points, the list's energies can be several meV off.", "The crystal's relaxation began in space group P321 with 12 atoms in the primitive cell, and ended within 0.03 Å of the higher symmetry of space group Pm-3m.", "The crystal lies 23 meV per atom above another structure of this formula, a measured one (COD 2310706) in space group C2/c.", "The pairs that F bridges at over 140° are Mn–F–Mn at 3.84 Å (180°).", "This is the lowest state found from 12 collinear starts. The list's distances and energies, per Mn, are from rougher runs with fewer k-points, on the structure relaxed from parallel spins. With the two compared states relaxed and with the full k-points, the best other state (spins opposed in 1/3 of the pairs at 3.84 Å and 2/3 at 5.43 Å) lies 30 meV per Mn higher. The list leaves out further states, from +320 up.", "The best other state, which lay at +131 meV per Mn in the rougher runs, has relaxed into a structure that differs from the ground state's by a strain of up to 1.0% and shifts of up to 0.25 Å. A start with parallel spins that is relaxed from there reaches no clearly lower form.", "The Mn ions lie on a symmetry axis and, by a rough count from the net moment, may have their d level partly filled, and no run started from a Jahn–Teller distortion that alternates from ion to ion. So r²SCAN+U could have missed a gap that needs such a distortion, or an order of the orbitals or charges.", "The electrons with a U may settle in several states, and this is the lowest that a search found in this cell.", "It is a half-metal, with its gap in the minority spin.", "The crystal comes out as a metal with its U, which suits insulators: a U favours moments, and an order of charges or orbitals that would open a gap can be missed."]}}